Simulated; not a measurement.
{"formula": "MgSnP2O7", "space_group": "P2_1/c", "property": "band gap", "method": {"name": "HSE06, without phonons or spin–orbit coupling, but for the values that name the coupling", "program": "dft", "known_error": "In our tests on crystals other than halides to which it gave 4 to 6 eV, HSE06 missed 14 measured band gaps by 0.4 eV on average, nearly always too narrow, and 28 edges of absorption by as much, either way."}, "notes": ["HSE06's band edges were sought on its k-mesh, at points where the ground state's bands lie at or near their edges, and where its own levels pointed to a narrower gap. So a place that symmetry doesn't fix is usually taken from those bands, and is only rough.", "The change that spin–orbit coupling makes to the gap is from HSE06 made self-consistent with it.", "Coordinates of k are in the reciprocal axes of the conventional cell."], "caution": "The crystal's structure or ground state is in some doubt; see the notes after the results.", "structure": {"cell": {"a": 6.971, "b": 9.402, "c": 9.316, "beta": 109.73}, "sites": [["Mg", "4e", 0.1881, 0.0564, 0.2941], ["Sn", "4e", 0.303, 0.1134, 0.9483], ["P", "4e", 0.0159, 0.7055, 0.9608], ["P", "4e", 0.4044, 0.7355, 0.7275], ["O", "4e", 0.0163, 0.5945, 0.8444], ["O", "4e", 0.011, 0.1435, 0.0991], ["O", "4e", 0.1504, 0.181, 0.4642], ["O", "4e", 0.2252, 0.6847, 0.0983], ["O", "4e", 0.3603, 0.5778, 0.7207], ["O", "4e", 0.4025, 0.2291, 0.3121], ["O", "4e", 0.4206, 0.696, 0.3776]], "relaxed_in": "r²SCAN", "starting_structure": "a calculated one from the Materials Project"}, "values": {"band_gap_eV": 4.76, "gap_type": "indirect", "valence_top_at": "zone-boundary point k = (0.5, 0.5, 0)", "conduction_bottom_at": "Γ", "least_direct_gap_eV": 4.87, "least_direct_gap_at": "near k = (0.17, 0, 0.17)", "band_gap_with_spin_orbit_eV": 4.73, "least_direct_gap_with_spin_orbit_eV": 4.84}, "ground_state": {"method": "r²SCAN", "program": "dft", "energy_above_hull_meV_per_atom": 36, "band_gap_eV": 4.09, "band_gap_with_spin_orbit_eV": 4.06, "magnetic_order": "none"}, "notes_on_the_results": {"notes": ["The remaining notes are on the crystal's structure and ground state.", "The crystal's relaxation moved far from the starting structure.", "Learned potentials relaxed some other structures of this formula and put them higher, and DFT didn't calculate them, so one may still be lower."]}, "run_times": {"this_property": ["HSE06 single point with band energies, 2 runs (44 atoms): 18 s (6 k-points, bands at 2 k-points) and 49 s (12 k-points, bands at 8 k-points) on 16 vCPUs (AMD EPYC).", "HSE06+SOC single point with band energies (44 atoms, 6 k-points, bands at 2 k-points): 73 s on 32 vCPUs (AMD EPYC).", "Together these used 57 vCPU-minutes."]}}